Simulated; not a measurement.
{"formula": "SrLaPd2Ge4", "space_group": "Amm2", "property": "plasma frequency and Fermi velocity", "method": {"name": "r²SCAN", "program": "The DFT code and BoltzTraP2 26.3.1", "known_error": "In our tests on 28 metals, its plasma frequencies missed the measured ones by 13% in the median and were mostly too high, most of all in the magnets Fe and FeSn, at 1.7 and 2.6 times the measured."}, "notes": ["BoltzTraP2 interpolated the bands from 528 irreducible k-points. The sums over the Fermi surface are at 300 K, without spin–orbit coupling. The plasma frequency is Drude's, unscreened. All electrons are taken to have one mean free path λ, which isn't calculated. Correlations that make electrons heavier are left out."], "values": {"plasma_frequency_eV": 4.68, "rms_fermi_velocity_1e5_m_per_s": 6.88, "resistivity_times_mean_free_path_1e-16_ohm_m2": 15.8, "lowest_plasma_frequency_eV": 2.87, "highest_plasma_frequency_eV": 5.68, "resistivity_times_mean_free_path_along_best_axis_1e-16_ohm_m2": 10.7, "resistivity_times_mean_free_path_along_worst_axis_1e-16_ohm_m2": 39.5}, "structure": {"cell": {"a": 4.312, "b": 4.456, "c": 17.852}, "sites": [["Sr", "2a", 0, 0, 0], ["La", "2b", 0.5, 0, 0.2154], ["Pd", "2a", 0, 0, 0.783], ["Pd", "2b", 0.5, 0, 0.427], ["Ge", "2a", 0, 0, 0.3551], ["Ge", "2a", 0, 0, 0.6454], ["Ge", "2b", 0.5, 0, 0.5681], ["Ge", "2b", 0.5, 0, 0.8562]], "relaxed_in": "r²SCAN", "starting_structure": "a calculated one from the Open Quantum Materials Database"}, "ground_state": {"method": "r²SCAN", "program": "dft", "energy_above_hull_meV_per_atom": 22, "magnetic_order": "none"}, "notes_on_the_results": {"notes": ["The plasma frequency is 5.68 eV along a, 5.02 along b and 2.87 along c, with a root mean square of 4.68. On their own k-mesh, these sums have 0.38 states per eV and atom at the Fermi level.", "The resistivity times λ is 10.7 × 10⁻¹⁶ Ω m² along a, 14.1 along b and 39.5 along c, with a harmonic mean of 15.8."]}, "run_times": {"this_property": ["r²SCAN single point with band energies (8 atoms, 270 k-points, bands at 88 k-points): 32 s on 4 vCPUs (AMD EPYC).", "r²SCAN single point with band energies, 4 runs (8 atoms, 270 k-points): from 13 s (bands at 216 k-points) to 28 s (bands at 320 k-points) on 16 vCPUs (AMD EPYC), summing to 90 s.", "BoltzTraP2, band interpolation and Boltzmann transport, 3 runs (8 atoms, 4 bands): from 5 s (88 irreducible k-points) to 6 s (216 irreducible k-points) on 4 vCPUs (AMD EPYC), summing to 16 s.", "Together these used 27 vCPU-minutes."]}}